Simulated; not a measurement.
{"formula": "Y4Nb2Sn3C3", "space_group": "C2/c", "property": "plasma frequency and Fermi velocity", "method": {"name": "r²SCAN", "program": "The DFT code and BoltzTraP2 26.3.1", "known_error": "In our tests on 28 metals, its plasma frequencies missed the measured ones by 13% in the median and were mostly too high, most of all in the magnets Fe and FeSn, at 1.7 and 2.6 times the measured."}, "notes": ["BoltzTraP2 interpolated the bands from 1025 irreducible k-points. The sums over the Fermi surface are at 300 K, without spin–orbit coupling. The plasma frequency is Drude's, unscreened. All electrons are taken to have one mean free path λ, which isn't calculated. Correlations that make electrons heavier are left out."], "structure": {"cell": {"a": 10.479, "b": 6.099, "c": 15.171, "beta": 103.85}, "sites": [["Y", "8f", 0.1157, 0.0741, 0.0932], ["Y", "8f", 0.2129, 0.0888, 0.4068], ["Nb", "8f", 0.0625, 0.4126, 0.9273], ["Sn", "4e", 0, 0.8629, 0.25], ["Sn", "8f", 0.1416, 0.4421, 0.2469], ["C", "4c", 0.25, 0.25, 0], ["C", "8f", 0.074, 0.2777, 0.5002]], "relaxed_in": "r²SCAN", "starting_structure": "a calculated one from the Open Quantum Materials Database"}, "values": {"plasma_frequency_eV": 2.42, "rms_fermi_velocity_1e5_m_per_s": 3.34, "resistivity_times_mean_free_path_1e-16_ohm_m2": 29.8, "lowest_plasma_frequency_eV": 1.54, "highest_plasma_frequency_eV": 2.96, "resistivity_times_mean_free_path_along_best_axis_1e-16_ohm_m2": 20.8, "resistivity_times_mean_free_path_along_worst_axis_1e-16_ohm_m2": 64.6}, "ground_state": {"method": "r²SCAN", "program": "dft", "energy_above_hull_meV_per_atom": 82, "magnetic_order": "none"}, "notes_on_the_results": {"notes": ["The plasma frequency is 2.96 eV at 2° from a, 2.53 along b and 1.54 at 2° from the normal to the ab plane, with a root mean square of 2.42. On their own k-mesh, these sums have 0.39 states per eV and atom at the Fermi level.", "The resistivity times λ is 20.8 × 10⁻¹⁶ Ω m² along a, 27.1 along b and 64.6 normal to the ab plane, with a harmonic mean of 29.8."]}, "run_times": {"this_property": ["r²SCAN single point with band energies, 7 runs (24 atoms, 96 k-points): from 35 s (bands at 50 k-points) to 6.0 min (bands at 1,025 k-points) on 16 vCPUs, summing to 15 min.", "BoltzTraP2, band interpolation and Boltzmann transport, 4 runs (24 atoms, 8 bands): from 3 s (326 irreducible k-points) to 6 s (1,025 irreducible k-points) on 4 vCPUs (Intel Xeon), summing to 17 s.", "Together these used 4.0 vCPU-hours."]}}